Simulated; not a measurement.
{"formula": "Ba8Te4Se3S", "space_group": "R-3m", "property": "lattice thermal conductivity", "of": {"temperature_K": 300}, "method": {"name": "the phonons' Boltzmann equation with three-phonon, four-phonon and isotope scattering, and wave-like tunnelling between branches, on forces from r²SCAN+rVV10", "program": "The DFT code, phono3py 4.13 and FourPhonon 1.3, with our own scripts for the force constants", "known_error": "In our test of r²SCAN near 300 K on 44 crystals that are bonded in three dimensions, it lay typically 13% above single crystals' measured values and 50% above polycrystals', and one in ten was off by a factor of 2."}, "notes": ["Te and Se are ordered here on sites with like surroundings, over which a real sample may mix them at random. The conductivity is the ordered model's. Scattering by disorder is left out, so the disordered alloy's may be several times lower, above all where it mixes unlike masses.", "The conductivity is a mean over directions, for the perfect lattice as it is at 0 K, whether or not that survives to this temperature.", "The force constants were fitted to the forces in 84 randomly displaced supercells, with Born charges found by perturbation theory with r²SCAN.", "The strongest bonds set the cubic forces' share, which says little of a loosely held atom.", "The carriers' medians are weighted by the heat that each mode carries, and that of the free path needn't be the product of the other two. These medians follow whichever modes still carry the heat, so more scattering can raise them.", "Branches are counted from the lowest at each wavevector.", "The phonons' mesh has 441 wavevectors, and a listed mode's share of the heat is that of all its equivalent wavevectors together. The modes nearest Γ also stand for the longer waves that the mesh misses, so their shares, and those of the lowest frequencies, depend on the mesh.", "Tunnelling between branches is in the conductivity, and is left out of the shares of the heat and of the medians.", "This cell is nearly made up of copies of a smaller one, whose branches it folds together, so tunnelling's share isn't settled. In our test, on structures that a learned potential relaxed and with its forces, practically pure MgO, Si and AlN in cells of 16 to 64 atoms got 11 to 25% less conductivity than in their own cells, and up to 22% of it counted as tunnelling, against under 1%.", "An element's sites are numbered in the order in which the structure lists them.", "Wavevectors q are in the reciprocal axes of the conventional cell.", "The values leave out spin–orbit coupling.", "The remaining notes are on the crystal's structure and ground state.", "The gap in r²SCAN+rVV10 is typically 20 to 30% too narrow, by our tests.", "With spin–orbit coupling a gap in r²SCAN+rVV10 is usually too narrow, so it needn't be nearer the real one than the gap without."], "values": {"conductivity_W_per_m_K": 3.7, "conductivity_by_axis_W_per_m_K": {"a": 3.4, "b": 3.4, "c": 4.5}, "isotopically_pure_conductivity_W_per_m_K": 3.8, "conductivity_in_100_nm_grains_W_per_m_K": 2.6, "conductivity_by_axis_within_one_100_nm_grain_W_per_m_K": {"a": 2.4, "b": 2.4, "c": 2.9}, "frequency_below_which_heat_is_carried_in_100_nm_grains_cm-1": {"50%": 47, "90%": 86}, "percent_of_heat_by_the_lowest_three_branches_in_100_nm_grains": 46, "lattice_thermal_diffusivity_mm2_per_s": 3.6, "isochoric_heat_capacity_MJ_per_m3_K": 1.04, "heat_carriers": {"median_free_path_nm": 34, "median_speed_km_per_s": 1.6, "median_lifetime_ps": 17, "percent_of_heat_capacity_that_carries_half_the_heat": 3.1}, "frequency_below_which_heat_is_carried_cm-1": {"50%": 40, "90%": 81}, "percent_of_heat_by_frequency_cm-1": {"0 to 20": 15, "20 to 30": 17, "30 to 40": 18, "40 to 50": 15, "50 to 60": 9, "60 to 70": 6, "70 to 80": 8, "80 to 90": 6, "over 90": 5}, "percent_of_heat_by_branch": {"1": 28, "2": 17, "3": 14, "4": 4, "5": 4, "6": 3, "7 to 48": 30}, "modes_that_carry_the_most_heat": [{"branch": 1, "at": "q = (0, 1/7, 1/3)", "equivalent_wavevectors": 6, "frequency_cm-1": 12, "speed_km_per_s": 1.6, "lifetime_ps": 300, "percent_of_heat": 3.2}, {"branch": 2, "at": "q = (0, 1/7, 1/3)", "equivalent_wavevectors": 6, "frequency_cm-1": 12, "speed_km_per_s": 1.6, "lifetime_ps": 280, "percent_of_heat": 2.9}, {"branch": 3, "at": "q = (0, 0, 1/3)", "equivalent_wavevectors": 2, "frequency_cm-1": 16, "speed_km_per_s": 3.3, "lifetime_ps": 130, "percent_of_heat": 2.0}, {"branch": 1, "at": "q = (1/7, 1/7, 0)", "equivalent_wavevectors": 6, "frequency_cm-1": 17, "speed_km_per_s": 1.6, "lifetime_ps": 210, "percent_of_heat": 2.0}, {"branch": 3, "at": "q = (1/7, 0, 0)", "equivalent_wavevectors": 6, "frequency_cm-1": 21, "speed_km_per_s": 3.8, "lifetime_ps": 23, "percent_of_heat": 1.6}, {"branch": 3, "at": "q = (1/7, 0, 1/3)", "equivalent_wavevectors": 6, "frequency_cm-1": 26, "speed_km_per_s": 3.4, "lifetime_ps": 32, "percent_of_heat": 1.5}, {"branch": 1, "at": "q = (1/7, 0, 2/3)", "equivalent_wavevectors": 6, "frequency_cm-1": 19, "speed_km_per_s": 1.7, "lifetime_ps": 150, "percent_of_heat": 1.4}, {"branch": 1, "at": "q = (1/7, 2/7, 1/3)", "equivalent_wavevectors": 12, "frequency_cm-1": 26, "speed_km_per_s": 1.5, "lifetime_ps": 100, "percent_of_heat": 1.4}], "heat_capacity_weighted_anharmonic_linewidth_percent_of_frequency": 1.5, "cubic_forces_at_classical_thermal_displacements_percent_of_harmonic": 20, "four_phonon_percent_of_heat_carrying_phonons_scattering": 10, "tunnelling_percent_of_conductivity": null}, "structure": {"cell": {"a": 9.579, "c": 23.565}, "sites": [["Ba", "6c", 0, 0, 0.245], ["Ba", "18h", 0.1648, 0.8352, 0.5775], ["Te", "3a", 0, 0, 0], ["Te", "9e", 0.5, 0, 0], ["Se", "9d", 0.5, 0, 0.5], ["S", "3b", 0, 0, 0.5]], "relaxed_in": "r²SCAN+rVV10", "starting_structure": "a calculated one from the Alexandria database"}, "ground_state": {"method": "r²SCAN+rVV10", "program": "dft", "energy_above_hull_meV_per_atom": 19, "magnetic_order": "none"}, "notes_on_the_results": {"notes": ["The conductivity would be 13% higher without four-phonon scattering, and 2% lower in the relaxation-time approximation.", "Our own correction for the longest sound waves, which phono3py's mesh samples poorly, gives 6% of the conductivity.", "The grains' walls are taken to scatter every phonon. The conductivity in grains includes 0.28 W/(m K) of tunnelling, which was calculated again with the walls' scattering added to the modes' widths. The values by axis within one grain include tunnelling.", "Tunnelling isn't calculated again for the mean values without four-phonon scattering and with one isotope of each element, but is held at 0.28 W/(m K).", "By the fitted force constants, the lowest optical mode at Γ is 47 cm⁻¹, with 53% of its kinetic energy on Ba (53% on Ba2), 34% on Te (33% on Te2) and 13% on Se; and the lowest mode of the waves that double the cell, at q = (0, 1/2, 1), is 34 cm⁻¹, with 57% of its kinetic energy on Ba (29% on Ba1 and 28% on Ba2), 29% on Te (29% on Te2) and 15% on Se. Under 40 cm⁻¹ the fit can be off by tens of cm⁻¹, and can hide a weak instability. A mode can be low because its atoms are heavy, so these shares needn't show which atom is held most loosely.", "A separate calculation of its harmonic spectrum, by frozen waves, found no imaginary mode at its own wavevectors."]}, "run_times": {"this_property": ["Drawing of randomly displaced supercells: 2 s on 4 vCPUs (AMD EPYC).", "r²SCAN+rVV10 single point, 88 runs: from 10 s (48 atoms, 4 k-points) to 66 s (80 atoms, 2×2×2 k-mesh) on 16 vCPUs, summing to 29 min.", "r²SCAN DFPT permittivity and Born charges with their ground state (16 atoms, 3×3×3 k-mesh, further k-points of its own for the field's response): 41 s on 16 vCPUs (AMD EPYC).", "phono3py and FourPhonon, phonon Boltzmann transport with three-phonon scattering and randomly sampled four-phonon processes, after a fit of force constants to given forces (16 atoms, 441 three-phonon q-points): 2.7 min on 16 vCPUs (Intel Xeon).", "Together these used 8.7 vCPU-hours."]}}